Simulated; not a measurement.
{"formula": "HfTiCAs", "space_group": "P-6m2", "property": "electric field gradients and quadrupole couplings", "method": {"name": "r²SCAN", "program": "dft", "known_error": "In our tests on 74 crystals, 83 quadrupole couplings of various elements lay typically 10% from the measured ones, and within 25% four times in five, though small ones can be far off."}, "notes": ["The gradients are for atoms at rest. Vzz is the tensor's principal value of largest size. A coupling is the size of eQVzz/h, for the isotope's tabulated quadrupole moment Q (Stone, IAEA, INDC(NDS)-0833, 2021). A site's number counts its element's sites in the structure's order.", "Spin–orbit coupling is left out, which can move the gradients at and beside Hf. In our tests it moved some heavy elements' by next to nothing, and Bi's in Bi₂Se₃ by over half."], "caution": "Some of these results are doubtful; see the notes after them.", "values": {"sites": {"Hf": {"Vzz_1e21_V_per_m2": 1.23, "asymmetry": 0.0, "isotope": "177Hf", "quadrupole_coupling_size_MHz": 99.9, "highest_NQR_line_MHz": 21.4}, "Ti": {"Vzz_1e21_V_per_m2": -1.0, "asymmetry": 0.0, "isotope": "49Ti", "quadrupole_coupling_size_MHz": 5.99, "highest_NQR_line_MHz": 1.28}, "C": {"Vzz_1e21_V_per_m2": 0.19, "asymmetry": 0.0}, "As1": {"Vzz_1e21_V_per_m2": -6.77, "asymmetry": 0.0, "Vzz_axis": "along c", "isotope": "75As", "quadrupole_coupling_size_MHz": 50.9, "highest_NQR_line_MHz": 25.4}, "As2": {"Vzz_1e21_V_per_m2": -3.35, "asymmetry": 0.0, "Vzz_axis": "along c", "isotope": "75As", "quadrupole_coupling_size_MHz": 25.2, "highest_NQR_line_MHz": 12.6}}}, "structure": {"cell": {"a": 3.345, "c": 12.053}, "sites": [["Hf", "2g", 0, 0, 0.3417], ["Ti", "2h", "1/3", "2/3", 0.1452], ["C", "2i", "2/3", "1/3", 0.24], ["As", "1a", 0, 0, 0], ["As", "1d", "1/3", "2/3", 0.5]], "relaxed_in": "r²SCAN", "starting_structure": "a calculated one from the Open Quantum Materials Database"}, "ground_state": {"method": "r²SCAN", "program": "dft", "energy_above_hull_meV_per_atom": 48, "magnetic_order": "none"}, "notes_on_the_results": {"notes": ["By Löwdin's projections, As1's p orbital along the axis of Vzz holds 1.36 electrons, and the two across it 1.25 each on average; As2's p orbital along the axis of Vzz holds 1.32 electrons, and the two across it 1.24 each on average. These counts move charge from anions to cations, so they compare only between sites with like neighbours, and to about 0.03 electron. In our tests an imbalance of under 0.2 electron followed the gradient poorly.", "At Hf, Ti and C, a coarser mesh of k-points may change the gradient by up to a quarter, or by 0.04 × 10²¹ V/m² where it is small."]}, "run_times": {"this_property": ["r²SCAN single point with electric field gradients (8 atoms, 4,032 k-points): 31 s on 16 vCPUs (Intel Xeon).", "r²SCAN single point with electric field gradients (8 atoms, 2,166 k-points): 50 s on 4 vCPUs (Intel Xeon).", "r²SCAN single point (8 atoms, 900 k-points): 41 s on 4 vCPUs (Intel Xeon).", "Together these used 14 vCPU-minutes."]}}